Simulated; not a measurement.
{"material": "MoTe₂ on PtSeS", "family": "stacked monolayers of transition-metal dichalcogenides", "design": {"first": "PtSeS", "second": "MoTe2"}, "what": "The band offsets of one monolayer on another. The barrier for an electron is the second sheet's conduction edge less the first's, and for a hole the first's valence edge less the second's. Where a sheet's two faces are of different elements, the one named last faces the other sheet. A polar sheet's free structure may be given either way up. No sheet's stability was tested. Structures are Cartesian, in Å.", "method": "Each free sheet is relaxed in r²SCAN+rVV10 within its structure type, after a rough relaxation in PBEsol. Its band edges against the vacuum are HSE06's, with r²SCAN's shift by spin–orbit coupling. A slightly strained common cell, relaxed in r²SCAN+rVV10, adds the dipole that joining makes. It stands for a twisted or incommensurate stack, on which the spacing and binding depend. The sheets' mixing of states and screening of each other are left out, as are excitons, and an alloy is one ordered cell. All is in VASP, without spin polarisation.", "check_against_measurements": {"summary": "Five measured barriers for electrons, all between dichalcogenides of Mo, W or Pt, were missed by 0.07 eV on average, and the difference between two that share a sheet by 0.13 eV, against 0.29 for predicting no change. Three are differences of excitons' energies that neglect their binding, so are probably too small (Baranowski 2017, Catanzaro 2023, Zhao 2024), one is converted from a valence offset (Li 2021, with Goryca 2019's gaps), and the only one from tunnelling spectra was missed by 0.26 eV (Zhang 2025). No polar sheet, no sheet of Zr, Hf or Pd, and no gap or binding energy was checked.", "properties": {"barrier for electrons": {"bar": "missed, with only five measured junctions and four independent changes, where it asks for six of each (their error in a change was 0.13 eV, against 0.29 for predicting none)", "least_change_taken_as_resolved": "0.3 eV"}}, "failed": {"barrier for holes": "an error in a change of 1.12 eV, against a bar of 0.35 and 1.07 for predicting no change, mostly through three doubtful measurements among nine"}}, "first": {"name": "PtSeS", "formula": "PtSeS", "structure_type": "octahedra, like CdI₂", "edges_against_the_facing_vacuum_eV": {"r2SCAN": {"valence": -6.623, "conduction": -4.838}, "HSE06": {"valence": -6.923, "conduction": -4.655}, "HSE06_with_spin_orbit_shift": {"valence": -6.786, "conduction": -4.675}}, "edges_in_this_cell's_zone": ["Γ", "0.45 Å⁻¹ from Γ"], "gap_eV": 2.111, "least_direct_gap_eV": 2.29, "vacuum_rise_from_far_to_facing_side_eV": 0.744, "before_relaxing": {"symbols": ["S", "Pt", "Se"], "cell": [[3.4463, 0.0, 0.0], [-1.72315, 2.984583, 0.0], [0.0, 0.0, 16.970596]], "positions": [[-0.0, 1.989722, 7.0], [0.0, 0.0, 8.359818], [1.72315, 0.994861, 9.970596]]}, "relaxed": {"symbols": ["S", "Pt", "Se"], "cell": [[3.606292, 0.0, 0.0], [-1.803146, 3.12314, 0.0], [0.0, 0.0, 16.576884]], "positions": [[-0.0, 2.082093, 7.0], [-0.0, 0.0, 8.224162], [1.803146, 1.041047, 9.576884]]}}, "second": {"name": "MoTe2", "formula": "MoTe2", "structure_type": "trigonal prisms, like MoS₂", "edges_against_the_facing_vacuum_eV": {"r2SCAN": {"valence": -5.036, "conduction": -3.867}, "HSE06": {"valence": -5.216, "conduction": -3.713}, "HSE06_with_spin_orbit_shift": {"valence": -5.084, "conduction": -3.716}}, "edges_in_this_cell's_zone": ["K", "K"], "gap_eV": 1.367, "least_direct_gap_eV": 1.367, "vacuum_rise_from_far_to_facing_side_eV": 0.0, "before_relaxing": {"symbols": ["Te", "Mo", "Te"], "cell": [[3.5894, 0.0, 0.0], [-1.7947, 3.108512, 0.0], [0.0, 0.0, 17.58497]], "positions": [[0.0, 2.072341, 7.0], [0.0, 0.0, 8.792485], [0.0, 2.072341, 10.58497]]}, "relaxed": {"symbols": ["Te", "Mo", "Te"], "cell": [[3.542262, 0.0, 0.0], [-1.771131, 3.067689, 0.0], [0.0, 0.0, 17.591053]], "positions": [[-0.0, 2.045126, 7.0], [-0.0, 0.0, 8.795526], [-0.0, 2.045126, 10.591053]]}}, "alignment": "type II, with electrons in PtSeS and holes in MoTe₂, 0.67 eV apart", "barriers_from_first_into_second_eV": {"electron": 0.698, "hole": -1.442}, "stack": {"principal_strains": [[-0.0088, -0.0088], [0.0091, 0.0091]], "spacing_A": 3.568, "rigid_binding_meV_per_A2": 16.32, "rise_of_second_sheet_by_the_dipole_eV": -0.261, "before_relaxing": {"symbols": ["S", "Pt", "Se", "S", "Pt", "Se", "S", "Pt", "Se", "S", "Pt", "Se", "S", "Pt", "Se", "S", "Pt", "Se", "S", "Pt", "Se", "Te", "Mo", "Te", "Te", "Mo", "Te", "Te", "Mo", "Te", "Te", "Mo", "Te", "Te", "Mo", "Te", "Te", "Mo", "Te", "Te", "Mo", "Te"], "cell": [[9.457027, 0.0, 0.0], [-4.728514, 8.190026, 0.0], [0.0, 0.0, 23.659937]], "positions": [[4.053012, 0.780003, 9.576884], [6.079517, 1.170004, 8.352722], [4.728513, 2.730009, 7.0], [3.37751, 4.290014, 9.576884], [5.404015, 4.680015, 8.352722], [4.053011, 6.24002, 7.0], [0.675502, 1.950006, 9.576884], [2.702008, 2.340007, 8.352722], [1.351003, 3.900012, 7.0], [2.702008, 7.800025, 9.576884], [0.0, 0.0, 8.352722], [8.106022, 1.560005, 7.0], [0.0, 5.460017, 9.576884], [2.026505, 5.850019, 8.352722], [0.675501, 7.410024, 7.0], [6.755019, 3.12001, 9.576884], [-0.675502, 3.510011, 8.352722], [-2.026506, 5.070016, 7.0], [-3.377509, 6.630021, 9.576884], [-1.351004, 7.020022, 8.352722], [2.026505, 0.390001, 7.0], [2.336506, 5.240016, 16.659937], [1.661004, 7.190022, 14.864411], [2.336506, 5.240016, 13.068884], [5.038513, 2.900009, 16.659937], [4.363011, 4.850015, 14.864411], [5.038513, 2.900009, 13.068884], [7.740521, 0.560001, 16.659937], [7.065019, 2.510007, 14.864411], [7.740521, 0.560001, 13.068884], [-1.041004, 4.070012, 16.659937], [-1.716506, 6.020019, 14.864411], [-1.041004, 4.070012, 13.068884], [1.661004, 1.730005, 16.659937], [0.985502, 3.680011, 14.864411], [1.661004, 1.730005, 13.068884], [-0.365502, 7.580024, 16.659937], [3.687509, 1.340004, 14.864411], [-0.365502, 7.580024, 13.068884], [5.714015, 6.41002, 16.659937], [0.31, 0.17, 14.864411], [5.714015, 6.41002, 13.068884]]}, "relaxed": {"symbols": ["S", "Pt", "Se", "S", "Pt", "Se", "S", "Pt", "Se", "S", "Pt", "Se", "S", "Pt", "Se", "S", "Pt", "Se", "S", "Pt", "Se", "Te", "Mo", "Te", "Te", "Mo", "Te", "Te", "Mo", "Te", "Te", "Mo", "Te", "Te", "Mo", "Te", "Te", "Mo", "Te", "Te", "Mo", "Te"], "cell": [[9.457027, 0.0, 0.0], [-4.728514, 8.190026, 0.0], [0.0, 0.0, 23.753378]], "positions": [[4.050393, 0.783697, 9.619031], [6.079344, 1.170359, 8.380178], [4.728102, 2.729186, 7.004788], [3.379, 4.289041, 9.617887], [5.404276, 4.678879, 8.378306], [4.053066, 6.23858, 7.002479], [0.668261, 1.9536, 9.613631], [2.701869, 2.339848, 8.378262], [1.35021, 3.898631, 7.0], [2.698773, 7.791526, 9.614014], [-0.00089, 0.00016, 8.375545], [8.104962, 1.561365, 7.002735], [0.002395, 5.460574, 9.620977], [2.026165, 5.849151, 8.376454], [0.678065, 7.410572, 7.001774], [6.758791, 3.119259, 9.620426], [-0.675931, 3.510843, 8.376764], [-2.026918, 5.07201, 7.001573], [-3.371599, 6.632668, 9.605754], [-1.349379, 7.020711, 8.376786], [2.026651, 0.389409, 7.002925], [2.335712, 5.24007, 16.752754], [1.661176, 7.191126, 14.968271], [2.333729, 5.243728, 13.180629], [5.038831, 2.900041, 16.752964], [4.359804, 4.847502, 14.969862], [5.036664, 2.898686, 13.17814], [7.740231, 0.560642, 16.752854], [7.063986, 2.512412, 14.969247], [7.742205, 0.567945, 13.185871], [-1.040545, 4.070201, 16.752856], [-1.715435, 6.018469, 14.968784], [-1.042177, 4.067869, 13.179181], [1.660984, 1.730132, 16.752918], [0.985455, 3.680408, 14.966974], [1.669047, 1.727784, 13.185814], [-0.365214, 7.579334, 16.752852], [3.690019, 1.338589, 14.969678], [-0.364383, 7.577476, 13.181005], [5.713866, 6.409697, 16.753378], [0.310222, 0.171515, 14.970536], [5.708991, 6.406817, 13.194412]]}}, "run_times": ["r²SCAN+rVV10 relaxation of a free sheet in VASP, on 9×9 k-points, 2 runs (3 atoms): 271 to 334 s each on 16 vCPUs (Intel Xeon).", "r²SCAN and HSE06 bands of a free sheet in VASP, on 18×18 k-points, 2 runs (3 atoms): 262 to 274 s each on 16 vCPUs (AMD EPYC, Intel Xeon).", "r²SCAN bands of a free sheet with spin–orbit coupling in VASP, on 36×36 k-points, 2 runs (3 atoms): 374 to 440 s each on 16 vCPUs (Intel Xeon).", "r²SCAN+rVV10 search for the stack's spacing in VASP, on 3×3 k-points (42 atoms): 1,583 s on 16 vCPUs (AMD EPYC).", "r²SCAN+rVV10 relaxation of the stack in VASP, on 3×3 k-points (42 atoms): 1,619 s on 16 vCPUs (AMD EPYC).", "r²SCAN+rVV10 energy and dipole of the stack in VASP, on 3×3 k-points (42 atoms): 966 s on 16 vCPUs (AMD EPYC).", "r²SCAN+rVV10 energy and dipole of the stack's lower sheet in VASP, on 3×3 k-points (21 atoms): 383 s on 16 vCPUs (Intel Xeon).", "r²SCAN+rVV10 energy and dipole of the stack's upper sheet in VASP, on 3×3 k-points (21 atoms): 524 s on 16 vCPUs (AMD EPYC)."]}